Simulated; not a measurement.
{"formula": "Cs2LiBiBr6", "space_group": "Fm-3m", "property": "band gap", "method": {"name": "HSE06, without phonons or spin–orbit coupling, but for the values that name the coupling", "program": "dft", "known_error": "In our tests on 56 compounds of Tl, Pb or Bi, HSE06 without spin–orbit coupling missed the measured gap by 0.5 eV on average, and was usually too wide."}, "notes": ["The change that spin–orbit coupling makes to the gap is from HSE06 made self-consistent with it.", "In our tests on 16 gaps under 4 eV, HSE06 with the coupling was 0.2 eV narrower than measured on average, and it can be 1 eV narrower in an ionic crystal."], "structure": {"cell": {"a": 11.069}, "sites": [["Cs", "8c", 0.25, 0.25, 0.25], ["Li", "4a", 0, 0, 0], ["Bi", "4b", 0.5, 0.5, 0.5], ["Br", "24e", 0.2437, 0, 0]], "relaxed_in": "r²SCAN+rVV10", "starting_structure": "a calculated one from the Materials Project"}, "values": {"band_gap_eV": 3.68, "gap_type": "indirect", "valence_top_at": "X", "conduction_bottom_at": "L", "least_direct_gap_eV": 4.12, "least_direct_gap_at": "L", "band_gap_with_spin_orbit_eV": 2.74, "least_direct_gap_with_spin_orbit_eV": 3.14}, "ground_state": {"method": "r²SCAN+rVV10", "program": "dft", "energy_above_hull_meV_per_atom": 1, "band_gap_eV": 3.31, "band_gap_with_spin_orbit_eV": 2.37, "magnetic_order": "none"}, "run_times": {"this_property": ["HSE06 single point with band energies, 2 runs (10 atoms, 16 k-points): 7 s (bands at 1 k-point) and 10 s (bands at 3 k-points) on 16 vCPUs (AMD EPYC).", "HSE06+SOC single point with band energies (10 atoms, 16 k-points, bands at 1 k-point): 33 s on 16 vCPUs (AMD EPYC).", "Together these used 13 vCPU-minutes."]}}